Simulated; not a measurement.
{"formula": "Sr3CrP3", "space_group": "Cmce", "property": "orbital make-up of the electronic states", "method": {"name": "r²SCAN+rVV10, with Löwdin's projections of the states", "program": "our DFT code", "known_error": "In our tests on 61 crystals, our DFT code and VASP agreed within 0.05 eV on a centre and 1 point on a share nine times in ten, but another choice of orbitals often changes a share by 10 to 60% of itself, and typically moves a centre by 0.1 eV, or by 0.3 for an early metal's d and 0.7 for a metal's p."}, "notes": ["Our DFT code projects the states on free atoms' orbitals, made orthogonal by Löwdin's method, and our own script averages over energy, so counts and shares are approximate.", "A shell's centre is the mean energy of the middle 80% of its filled states, over all its element's atoms, and its marks are the means around their 10% and 90% points. Its count includes its share of the bonds, so a formally empty shell has one too.", "Energies are from the valence-band top, and states are counted down to −17 eV. A shell may have gaps between its marks, so its centre is a mean and needn't be a level. Weight in a distant band can pull a mark far out, and the centre too.", "The shares of the highest filled and the lowest empty state are means over any states that are degenerate with them. Those within 0.3 eV can differ, since a flatter band nearby can outweigh that state.", "The rest of the states lies in shells that aren't named, such as most elements' outer s, or in no orbital, as between the atoms. Most metals' empty p shells aren't projected on, so their neighbours' counts and shares take in part of that weight.", "The empty d shell of Sr is projected on for the shares, and not for the counts.", "The d shell of Sr is wide enough to take in part of the neighbours' states, so its weight in the filled states can be too high.", "The remaining notes are on the crystal's structure and ground state.", "r²SCAN puts the magnetic metals Cr, Fe and Co too low in energy beside many of their compounds, so one that has been made can seem unstable, most of all where that element is among its competing phases.", "r²SCAN+rVV10 can choose the wrong magnetic order, or give one to a crystal that really has none."], "caution": "The crystal's structure or ground state is in some doubt; see the notes after the results.", "values": {"filled_shells": {"Cr 3d": {"electrons_per_atom": 5.0, "centre_eV": -2.2, "lower_mark_eV": -4.3, "upper_mark_eV": -0.4}, "P 3p": {"electrons_per_atom": 4.6, "centre_eV": -2.09, "lower_mark_eV": -3.5, "upper_mark_eV": -0.8}}, "shares_within_0.3_eV_of_the_valence_band_top_percent": {"P 3p": 40, "Cr 3d": 38, "Sr 4d": 18, "the rest": 4}, "shares_within_0.3_eV_of_the_conduction_band_bottom_percent": {"Cr 3d": 37, "P 3p": 29, "Sr 4d": 26, "the rest": 8}, "shares_of_the_highest_filled_state_percent": {"P 3p": 42, "Cr 3d": 32, "Sr 4d": 22, "the rest": 4}, "shares_of_the_lowest_empty_state_percent": {"Cr 3d": 33, "Sr 4d": 31, "P 3p": 27, "the rest": 9}, "other_spins_edge_below_the_valence_band_top_eV": 0.72, "other_spins_edge_above_the_conduction_band_bottom_eV": 0.58, "top_and_bottom_have_opposite_spins": false}, "structure": {"cell": {"a": 18.713, "b": 6.414, "c": 12.326}, "sites": [["Sr", "8f", 0, 0.1627, 0.1576], ["Sr", "16g", 0.1777, 0.1861, 0.8688], ["Cr", "8d", 0.4195, 0, 0], ["P", "8f", 0, 0.2099, 0.4038], ["P", "16g", 0.1567, 0.1935, 0.6177]], "relaxed_in": "r²SCAN+rVV10", "starting_structure": "a calculated one from the Alexandria database"}, "ground_state": {"method": "r²SCAN+rVV10", "program": "our DFT code", "energy_above_hull_meV_per_atom": 23, "magnetic_order": "ferromagnetic"}, "notes_on_the_results": {"notes": ["The remaining notes are on the crystal's structure and ground state.", "Calculated moments can open a gap as narrow as this crystal's in one that is really a metal, as r²SCAN's do in TaSe₂, though a real gap may also be wider."]}, "run_times": {"this_property": ["Our DFT code, r²SCAN+rVV10 single point with density of states, 2 runs (28 atoms, 75 k-points, 405-point k-mesh for the density of states, spin-polarised): 3.6 to 5.9 min each on 16 vCPUs (Intel Xeon).", "Of these, the runs added for the analysis of the shells (methods run: r²SCAN+rVV10) used 57 vCPU-minutes.", "Of these, the runs added for the analysis of the band edges (methods run: r²SCAN+rVV10) used 94 vCPU-minutes.", "A calculation may also rest on runs that weren't added for it."]}}